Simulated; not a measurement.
{"material": "amorphous SiO₂/largely crystalline HfO₂ with an oxide layer of 50% La and 50% Mg", "family": "dipole layers between amorphous silica and largely crystalline hafnia", "design": {"dopant": "La", "codopant": "Mg", "share": 50}, "added_cations_1e14_per_cm2": {"La": 3.63, "Mg": 3.63}, "method": "Learned potentials made this structure. NEP89 quenched the two films, and PET-MAD relaxed them, and then, with every mass set to 25 u, melted the middle of the stack at 5000 K, held it at 3200 K for 4.5 ps, cooled it to 1400 K in 9 ps and then to 100 K, and relaxed it. r²SCAN at 500 eV (PAW, Γ point, dipole correction) then relaxed it for up to 12 steps, towards 0.12 eV/Å. Atoms tagged 0 stayed where the potentials put them, and those tagged 2 moved as one body. The undoped stacks' and crystalline oxides' values were calculated beforehand in the DFT code, with the same PAW files. A threshold shift is the vacuum step of a blank, which is the same stack with a layer of HfO₂, less this stack's.", "check_against_measurements": "This method missed its check: for six elements, differences between mean shifts were 0.32 V off, where 0.25 was allowed and predicting no change gives 0.44. That supports a large change's direction, and not its size. The other quantities are unchecked.", "limits": "There is no silicon channel, gate metal or fixed charge, and the layer was put at the interface by hand. The potentials have no explicit long-range electrostatics. PET-MAD's energies favour large dipoles more than r²SCAN's do, so it probably exaggerates differences between layers. The slab's free faces can set its gap. The melt's height is fixed by an assumed volume for each oxide, which the added thickness mostly repeats.", "note": "This is one small glass. Its step scatters from glass to glass by 0.6 to 1.2 V, depending on the layer, so only the mean of many is a prediction. A state's shares are as the DFT code divides it among the atoms, and another division would give other shares.", "zero_of_the_shifts": "The blank only adds HfO₂ to HfO₂, which should shift nothing, yet its vacuum step lies 0.26 ± 0.05 V from that of the stack with no layer, for an unknown cause. So the zero of these shifts is unsure by about that much, and those from the blank were mostly more negative than the measured ones.", "threshold_shift_of_all_cells_V": {"mean": -0.512, "standard_error": 0.077, "cells": 128, "mean_from_the_stack_with_no_layer": -0.247}, "r2SCAN": {"vacuum_step_hafnia_less_silica_eV": -0.751, "slab_gap_eV": 4.08, "highest_filled_state_shares": {"O": 0.95, "Si": 0.0, "Hf": 0.05, "La": 0.0, "Mg": 0.0}, "lowest_empty_state_shares": {"O": 0.47, "Si": 0.04, "Hf": 0.27, "La": 0.21, "Mg": 0.01}, "threshold_shift_V": -0.842, "largest_force_left_eV_per_angstrom": 0.103, "dopants": {"La": {"effective_coordination_number": 4.85, "oxygen_bond_angstrom": 2.373, "share_of_its_oxygens_on_Si": 0.55, "share_of_its_oxygens_on_Hf": 0.5}, "Mg": {"effective_coordination_number": 4.09, "oxygen_bond_angstrom": 2.031, "share_of_its_oxygens_on_Si": 0.44, "share_of_its_oxygens_on_Hf": 0.69}}, "Si_O_Si_bridges": 41, "oxygens_on_one_Si": 14, "O_O_bonds": 0}, "structure_from_the_learned_potentials": {"cell_angstrom": [10.5, 10.5, 28.0], "elements": "O O O Si O Si O Si O O O Si Si O Si O Si O O Si O O O Si Si O O O Si Si O Si O Si O Si O Si O Si O O Si O Si O O O O Si O O O O O O O O O O Si O Si O Si O O O O O Si O O O O O Hf O Hf Hf Hf Hf O O O O Hf O O Hf O O Hf O O Hf O O Hf O O O Hf O O O O Hf O Hf Hf O O O Hf O Hf O Hf O Hf O O Hf O O O O O O O O O O Hf Hf O Hf O Hf O O Hf O O La La O Mg Mg O Mg O Mg O O La La O O O O", "tags": "000101100101110000010110110111000110101010011011010010101100001101010001111121112211212122222212221121112121221222111212111222212112112122122112111111111111111111", "positions_angstrom": [[5.747, 2.725, 7.365], [1.735, 3.892, 5.396], [0.318, 4.396, 7.543], [6.288, 3.028, 8.845], [6.294, 5.914, 7.225], [7.887, 2.44, 12.949], [2.409, 4.059, 9.359], [0.259, 4.372, 5.915], [9.318, 0.576, 5.134], [9.127, 8.414, 11.162], [5.131, 6.697, 5.129], [1.332, 10.03, 14.097], [0.949, 4.822, 9.037], [3.198, 2.114, 11.128], [8.843, 1.992, 5.795], [10.344, 5.91, 5.512], [7.461, 5.685, 8.327], [9.013, 8.357, 5.774], [1.593, 8.544, 7.498], [6.014, 9.418, 11.043], [6.5, 4.325, 5.174], [5.646, 9.07, 9.5], [4.796, 5.725, 13.626], [5.953, 2.95, 5.776], [1.669, 7.967, 9.019], [6.524, 7.974, 11.677], [3.918, 0.04, 8.361], [0.015, 4.539, 10.295], [0.239, 8.478, 11.546], [4.268, 8.961, 8.688], [9.634, 3.344, 5.305], [9.035, 6.769, 5.976], [1.346, 0.962, 8.167], [3.47, 3.57, 10.47], [8.217, 1.724, 14.39], [6.416, 5.857, 5.596], [0.772, 8.823, 10.045], [2.049, 9.017, 6.016], [7.038, 1.801, 9.545], [10.226, 0.905, 8.198], [7.392, 6.517, 9.747], [4.352, 7.884, 7.468], [3.193, 3.701, 6.124], [1.329, 6.409, 8.936], [7.948, 7.329, 11.116], [0.735, 9.336, 5.158], [3.156, 8.267, 9.629], [8.279, 6.17, 12.139], [9.304, 1.963, 7.364], [8.18, 1.06, 10.433], [8.743, 6.346, 7.549], [9.842, 10.011, 7.471], [0.725, 9.774, 12.532], [4.4, 3.028, 5.211], [0.17, 0.178, 15.014], [3.531, 5.275, 6.605], [5.073, 3.608, 9.838], [8.742, 1.818, 11.734], [7.236, 1.981, 5.46], [2.794, 10.474, 6.123], [9.833, 9.723, 5.871], [7.792, 6.409, 5.021], [3.518, 4.688, 13.44], [0.742, 7.15, 12.229], [3.943, 6.858, 6.231], [9.599, 0.838, 9.679], [7.516, 4.09, 8.644], [2.468, 0.707, 13.738], [2.828, 7.73, 5.418], [3.059, 2.506, 7.246], [2.815, 0.906, 7.476], [7.363, 10.295, 10.976], [1.887, 2.82, 15.824], [5.031, 2.825, 16.261], [2.247, 5.224, 14.254], [5.184, 0.867, 14.519], [0.39, 5.496, 22.549], [5.617, 8.796, 15.432], [6.643, 1.606, 15.644], [0.331, 1.354, 18.826], [2.141, 8.16, 21.444], [7.388, 5.496, 22.549], [10.081, 2.11, 17.126], [9.724, 4.106, 15.517], [7.39, 6.748, 20.965], [3.895, 8.153, 17.379], [9.139, 8.159, 21.447], [5.647, 0.193, 18.923], [7.387, 4.024, 21.161], [5.636, 2.909, 21.451], [0.388, 9.275, 21.161], [9.137, 4.348, 22.976], [7.39, 0.244, 22.555], [7.387, 1.498, 20.973], [1.066, 10.277, 18.003], [0.389, 0.243, 22.555], [5.644, 9.597, 22.976], [2.139, 4.346, 22.978], [0.049, 2.364, 15.103], [2.183, 2.3, 19.238], [7.392, 9.277, 21.158], [7.372, 8.049, 17.375], [5.705, 4.231, 17.648], [0.486, 2.724, 13.172], [5.634, 1.54, 22.927], [5.633, 7.994, 19.279], [2.137, 6.788, 22.916], [0.315, 6.633, 18.791], [5.639, 6.791, 22.918], [3.888, 5.496, 22.547], [9.227, 4.052, 17.51], [3.885, 4.023, 21.158], [9.137, 9.595, 22.979], [9.14, 1.538, 22.927], [3.508, 1.758, 15.352], [9.198, 7.925, 19.292], [5.705, 9.141, 17.426], [2.136, 1.536, 22.929], [7.472, 6.654, 18.83], [5.636, 4.35, 22.973], [3.992, 1.413, 18.85], [3.876, 3.129, 13.76], [9.035, 0.193, 18.932], [2.137, 2.906, 21.454], [0.388, 6.748, 20.963], [3.889, 6.749, 20.963], [2.141, 9.594, 22.974], [7.371, 2.741, 17.299], [9.141, 6.789, 22.921], [7.155, 0.199, 16.89], [2.157, 7.451, 19.328], [0.389, 1.496, 20.972], [5.704, 5.516, 19.171], [7.377, 5.247, 17.213], [9.137, 2.908, 21.452], [4.0, 6.731, 18.806], [3.886, 1.497, 20.971], [5.642, 8.16, 21.444], [5.453, 2.788, 19.169], [3.891, 0.243, 22.554], [3.893, 9.276, 21.16], [9.07, 2.754, 19.337], [7.464, 1.329, 18.84], [0.389, 4.023, 21.161], [3.654, 0.587, 17.043], [9.41, 9.317, 17.09], [4.356, 8.267, 13.934], [0.503, 7.717, 17.128], [2.128, 8.948, 17.007], [2.077, 4.77, 16.305], [9.101, 5.447, 19.017], [4.648, 1.416, 12.596], [3.831, 5.19, 17.405], [1.58, 1.558, 12.131], [8.205, 3.991, 13.108], [3.522, 4.662, 11.718], [10.409, 5.003, 12.613], [6.34, 4.882, 12.092], [4.879, 9.983, 12.008], [0.67, 4.941, 17.704], [2.177, 8.908, 14.89], [6.326, 2.455, 12.499]]}, "structure_after_r2SCAN": {"cell_angstrom": [10.5, 10.5, 28.0], "elements": "O O O Si O Si O Si O O O Si Si O Si O Si O O Si O O O Si Si O O O Si Si O Si O Si O Si O Si O Si O O Si O Si O O O O Si O O O O O O O O O O Si O Si O Si O O O O O Si O O O O O Hf O Hf Hf Hf Hf O O O O Hf O O Hf O O Hf O O Hf O O Hf O O O Hf O O O O Hf O Hf Hf O O O Hf O Hf O Hf O Hf O O Hf O O O O O O O O O O Hf Hf O Hf O Hf O O Hf O O La La O Mg Mg O Mg O Mg O O La La O O O O", "tags": "000101100101110000010110110111000110101010011011010010101100001101010001111121112211212122222212221121112121221222111212111222212112112122122112111111111111111111", "positions_angstrom": [[5.747, 2.725, 7.365], [1.735, 3.892, 5.396], [0.318, 4.396, 7.543], [6.292, 3.018, 8.832], [6.294, 5.914, 7.225], [7.689, 2.421, 12.819], [2.391, 4.014, 9.296], [0.259, 4.372, 5.915], [9.318, 0.576, 5.134], [9.013, 8.336, 10.962], [5.131, 6.697, 5.129], [1.135, 9.864, 13.838], [0.944, 4.802, 9.033], [3.115, 2.022, 10.996], [8.843, 1.992, 5.795], [10.344, 5.91, 5.512], [7.461, 5.685, 8.327], [9.013, 8.357, 5.774], [1.593, 8.544, 7.498], [5.999, 9.427, 10.972], [6.5, 4.325, 5.174], [5.704, 9.072, 9.411], [4.586, 5.636, 13.593], [5.953, 2.95, 5.776], [1.697, 7.922, 8.986], [6.44, 7.974, 11.629], [3.918, 0.04, 8.361], [-0.002, 4.542, 10.276], [0.103, 8.372, 11.371], [4.281, 8.967, 8.678], [9.634, 3.344, 5.305], [9.035, 6.769, 5.976], [1.346, 0.962, 8.167], [3.436, 3.486, 10.39], [8.033, 1.552, 14.16], [6.416, 5.857, 5.596], [0.703, 8.749, 9.917], [2.049, 9.017, 6.016], [7.016, 1.718, 9.409], [10.226, 0.905, 8.198], [7.279, 6.474, 9.732], [4.352, 7.884, 7.468], [3.193, 3.701, 6.124], [1.411, 6.362, 8.888], [7.837, 7.274, 11.082], [0.735, 9.336, 5.158], [3.165, 8.275, 9.629], [8.158, 6.151, 12.138], [9.304, 1.963, 7.364], [8.143, 1.06, 10.366], [8.743, 6.346, 7.549], [9.842, 10.011, 7.471], [0.517, 9.695, 12.297], [4.4, 3.028, 5.211], [-0.036, -0.018, 14.752], [3.531, 5.275, 6.605], [5.05, 3.563, 9.802], [8.609, 1.984, 11.577], [7.236, 1.981, 5.46], [2.794, 10.474, 6.123], [9.833, 9.723, 5.871], [7.792, 6.409, 5.021], [3.366, 4.537, 13.375], [0.614, 7.066, 12.08], [3.943, 6.858, 6.231], [9.603, 0.818, 9.682], [7.516, 4.09, 8.644], [2.275, 0.533, 13.483], [2.828, 7.73, 5.418], [3.059, 2.506, 7.246], [2.815, 0.906, 7.476], [7.349, 10.316, 11.001], [1.682, 2.534, 15.609], [4.646, 2.235, 16.469], [2.009, 5.024, 14.067], [4.956, 0.728, 14.273], [0.197, 5.224, 22.175], [5.483, 8.705, 15.081], [6.452, 1.332, 15.399], [0.139, 1.109, 18.471], [1.948, 7.888, 21.07], [7.196, 5.225, 22.175], [9.822, 1.867, 16.788], [9.659, 3.946, 15.216], [7.197, 6.477, 20.592], [3.74, 7.785, 16.936], [8.946, 7.888, 21.073], [5.441, -0.046, 18.532], [7.194, 3.753, 20.788], [5.443, 2.637, 21.077], [0.195, 9.003, 20.788], [8.945, 4.077, 22.602], [7.198, -0.028, 22.181], [7.194, 1.226, 20.6], [0.796, 10.01, 17.652], [0.196, -0.029, 22.182], [5.451, 9.325, 22.603], [1.946, 4.075, 22.605], [-0.133, 2.138, 14.82], [2.008, 2.017, 18.844], [7.199, 9.006, 20.784], [7.152, 7.794, 17.012], [5.5, 3.969, 17.383], [0.37, 2.6, 12.936], [5.441, 1.269, 22.554], [5.414, 7.727, 18.909], [1.944, 6.517, 22.543], [0.12, 6.386, 18.441], [5.446, 6.52, 22.545], [3.695, 5.224, 22.173], [9.019, 3.828, 17.175], [3.693, 3.751, 20.785], [8.944, 9.323, 22.606], [8.948, 1.267, 22.554], [3.254, 1.42, 15.179], [8.999, 7.67, 18.912], [5.482, 8.878, 17.085], [1.943, 1.265, 22.556], [7.268, 6.407, 18.461], [5.443, 4.079, 22.599], [3.849, 1.214, 18.391], [3.774, 3.017, 13.78], [8.838, -0.046, 18.616], [1.944, 2.634, 21.08], [0.196, 6.476, 20.59], [3.696, 6.477, 20.59], [1.948, 9.322, 22.601], [7.152, 2.531, 16.913], [8.948, 6.518, 22.547], [7.004, -0.06, 16.572], [1.974, 7.246, 18.932], [0.196, 1.224, 20.598], [5.509, 5.255, 18.854], [7.153, 4.998, 16.862], [8.944, 2.636, 21.079], [3.797, 6.455, 18.441], [3.693, 1.225, 20.598], [5.449, 7.888, 21.071], [5.383, 2.538, 18.918], [3.698, -0.028, 22.181], [3.701, 9.004, 20.787], [8.857, 2.518, 18.968], [7.28, 1.094, 18.506], [0.196, 3.751, 20.788], [3.324, 0.075, 16.743], [9.215, 9.054, 16.769], [4.145, 8.163, 13.658], [0.309, 7.425, 16.757], [1.966, 8.7, 16.734], [1.851, 4.481, 16.07], [8.887, 5.206, 18.662], [4.492, 1.353, 12.423], [3.638, 4.877, 17.086], [1.417, 1.423, 11.864], [7.962, 3.955, 13.124], [3.47, 4.526, 11.667], [10.27, 4.928, 12.647], [6.176, 4.886, 12.074], [4.768, 9.958, 11.816], [0.49, 4.645, 17.474], [1.969, 8.716, 14.585], [6.145, 2.416, 12.338]]}, "run_times": ["melt and quench of 2 cells with the learned potential PET-MAD, 64 runs (162 atoms): 2,331 to 4,431 s each on 4 vCPUs (AMD EPYC, Intel Xeon).", "r²SCAN relaxation, 128 runs (162 atoms): 132 to 919 s each on 16 vCPUs (AMD EPYC, Intel Xeon).", "HSE06 single point, 4 runs (162 atoms): 407 to 680 s each on 16 vCPUs (AMD EPYC, Intel Xeon)."]}